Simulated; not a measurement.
{"material": "amorphous Hf₀.₈Nb₀.₂O₂.₁ on 4H-SiC", "family": "amorphous insulators on GaN and silicon carbide", "design": {"channel": "4H-SiC", "host": "Hf", "guest": "Nb", "share": 0.2, "nitrogen": 0}, "what": "one cell of amorphous Hf₀.₈Nb₀.₂O₂.₁", "formula": "Hf24Nb6O63", "method": "Quenched from the melt with the learned potential PET-MAD, which also gave the vibrations, and relaxed with its cell in r²SCAN (our DFT code). The gap with vibrations is from one snapshot, so its difference from the gap at rest is noisy. A gap is at Γ. It passes over one filled level for every 20 anions, and up to as many empty ones that are spread over fewer than ten atoms. The optical permittivity is from r²SCAN in VASP.", "check_against_measurements": {"summary": "Barriers for holes were compared with 18 photoemission values from three groups, mostly of simple oxides on GaN. A change of insulator within one group's values was 0.63 eV off, against 1.03 eV for predicting no change, but among the metal oxides alone it was hardly better than predicting no change. Barriers for electrons failed the same check (1.6 eV off, no better than no change), and oxynitrides, the interface's own dipole and the other properties are unchecked.", "properties": {"barrier for holes": {"bar": "missed, with an error in a change of 0.63 eV, where 0.5 was allowed and predicting no change gives 1.03", "least_change_taken_as_resolved": "0.65 eV"}}, "failed": {"barrier for electrons": "an error in a change of 1.63 eV, against a bar of 0.50 and 1.60 for predicting no change"}}, "known_limit": "Against 12 measured cases on GaN and SiC, ten of this method's conduction edges were within about 0.8 eV, as often high as low. MgO's was about 3 eV too low, and that of an oxide of Al and Ti 1.5 eV too high. So a change in the barrier for electrons between insulators was no better than predicting none.", "caveats": ["By our own rule, a cell is partly crystallised if its cations' strongest Bragg peak is over half a perfect crystal's. Glassy ones have 0.15 to 0.4 of it, and some lie between.", "The hybrid's gaps of these glasses can miss those of real films by about 2 eV either way. Silica's is 9.9 eV against a measured 8.9 (Afanas'ev and Stesmans, 2000), and MgO's barriers on GaN are 2.3 eV for holes and 0.1 for electrons, against a measured 1.2 and 2.8 (Supardan and colleagues, 2019)."], "quench_ps": 14.4, "partly_crystallised": false, "density_g_cm3": 7.647, "optical_permittivity_zz": 4.131, "gap_ev": {"r2scan": 4.202, "hse06": 5.297, "dielectric_dependent_pbe0": 5.996, "dielectric_dependent_pbe0_with_vibrations": 5.52}, "cations": {"Hf": {"anions_around": 6.5, "median_bond_angstrom": 2.116}, "Nb": {"anions_around": 5.333, "median_bond_angstrom": 1.941}}, "largest_force_left_ev_angstrom": 0.049, "structure_from_learned_potential": {"lattice_angstrom": [[10.87, 0.0, 0.0], [0.0, 10.87, 0.0], [0.0, 0.0, 10.87]], "sites_fractional": [["Nb", 0.9628, 0.1008, 0.8589], ["Hf", 0.7812, 0.5155, 0.1725], ["O", 0.3576, 0.5313, 0.386], ["Hf", 0.6541, 0.0664, 0.2484], ["O", 0.1627, 0.0518, 0.5008], ["O", 0.6033, 0.418, 0.5762], ["O", 0.5214, 0.1148, 0.3591], ["Hf", 0.9932, 0.4221, 0.95], ["O", 0.7751, 0.1876, 0.3195], ["O", 0.0197, 0.5311, 0.8023], ["O", 0.4977, 0.8175, 0.3166], ["O", 0.6508, 0.1465, 0.0797], ["Hf", 0.47, 0.8191, 0.4941], ["O", 0.8344, 0.3806, 0.8571], ["O", 0.2856, 0.264, 0.3957], ["O", 0.3986, 0.5132, 0.9407], ["O", 0.0196, 0.8483, 0.1452], ["O", 0.9716, 0.0933, 0.6883], ["O", 0.5694, 0.6716, 0.5497], ["O", 0.007, 0.2514, 0.3979], ["Hf", 0.6477, 0.257, 0.4712], ["O", 0.0319, 0.2412, 0.9097], ["Hf", 0.483, 0.3302, 0.7318], ["O", 0.8541, 0.3373, 0.0904], ["Hf", 0.6546, 0.771, 0.1933], ["O", 0.0902, 0.3498, 0.1777], ["Nb", 0.2068, 0.9267, 0.6074], ["O", 0.7849, 0.8785, 0.0554], ["O", 0.2566, 0.7289, 0.2562], ["O", 0.0615, 0.9902, 0.9395], ["Hf", 0.929, 0.8465, 0.3147], ["Nb", 0.1704, 0.4605, 0.708], ["Nb", 0.9078, 0.7486, 0.0385], ["Hf", 0.968, 0.4273, 0.4737], ["O", 0.1138, 0.5001, 0.377], ["O", 0.0394, 0.7485, 0.4148], ["Hf", 0.6248, 0.0663, 0.6899], ["O", 0.9425, 0.9941, 0.4116], ["O", 0.5103, 0.1963, 0.5972], ["Hf", 0.3758, 0.8279, 0.1639], ["Hf", 0.5674, 0.5992, 0.9489], ["Hf", 0.3313, 0.0921, 0.3961], ["O", 0.1833, 0.4161, 0.8991], ["O", 0.5815, 0.9051, 0.6071], ["O", 0.2959, 0.9189, 0.0199], ["Hf", 0.6805, 0.7701, 0.6985], ["O", 0.3404, 0.4458, 0.6784], ["O", 0.6398, 0.6003, 0.2842], ["O", 0.3785, 0.9791, 0.5294], ["O", 0.7255, 0.939, 0.7921], ["O", 0.5597, 0.9331, 0.1215], ["Nb", 0.338, 0.3607, 0.9768], ["Hf", 0.6652, 0.988, 0.966], ["O", 0.4962, 0.2891, 0.9394], ["O", 0.7375, 0.9079, 0.2992], ["O", 0.0849, 0.3504, 0.6157], ["O", 0.0801, 0.8329, 0.6634], ["O", 0.9505, 0.7581, 0.8798], ["O", 0.7764, 0.6211, 0.7656], ["Hf", 0.1515, 0.0188, 0.1027], ["O", 0.2591, 0.9896, 0.7554], ["Hf", 0.9183, 0.1308, 0.5169], ["Hf", 0.5397, 0.5245, 0.4203], ["O", 0.1302, 0.5964, 0.6077], ["O", 0.9423, 0.5676, 0.0614], ["O", 0.8713, 0.4315, 0.313], ["O", 0.2522, 0.1594, 0.0328], ["O", 0.8395, 0.7016, 0.2313], ["O", 0.5814, 0.367, 0.3451], ["O", 0.8226, 0.3147, 0.5505], ["O", 0.8046, 0.1193, 0.9261], ["O", 0.6479, 0.4467, 0.0597], ["Hf", 0.1961, 0.6633, 0.4161], ["Hf", 0.6897, 0.2948, 0.9598], ["Hf", 0.2465, 0.399, 0.2938], ["O", 0.5167, 0.0383, 0.8576], ["O", 0.2755, 0.9936, 0.2513], ["O", 0.4915, 0.7022, 0.0958], ["O", 0.5989, 0.4644, 0.8108], ["O", 0.3465, 0.3808, 0.145], ["O", 0.7367, 0.0961, 0.5488], ["O", 0.6593, 0.2405, 0.771], ["Hf", 0.7575, 0.4483, 0.7005], ["Hf", 0.3403, 0.0718, 0.8917], ["O", 0.3301, 0.2381, 0.8065], ["Hf", 0.9586, 0.6877, 0.6909], ["O", 0.2941, 0.7701, 0.5369], ["Nb", 0.9492, 0.2631, 0.2269], ["O", 0.8376, 0.7934, 0.61], ["O", 0.5678, 0.7446, 0.845], ["O", 0.0003, 0.1097, 0.1721], ["O", 0.8811, 0.5425, 0.5819], ["O", 0.727, 0.6624, 0.0437]]}, "structure_after_r2scan": {"lattice_angstrom": [[10.695, -0.143, 0.105], [-0.143, 11.068, 0.006], [0.105, 0.006, 10.733]], "sites_fractional": [["Nb", 0.9657, 0.1017, 0.8579], ["Hf", 0.7729, 0.5156, 0.1782], ["O", 0.3542, 0.5266, 0.3831], ["Hf", 0.6584, 0.0633, 0.2498], ["O", 0.1595, 0.0586, 0.5079], ["O", 0.6032, 0.4144, 0.5765], ["O", 0.5265, 0.1209, 0.3586], ["Hf", 0.9965, 0.4244, 0.9593], ["O", 0.7817, 0.1909, 0.3145], ["O", 0.0256, 0.5336, 0.8069], ["O", 0.492, 0.8174, 0.3169], ["O", 0.658, 0.1437, 0.0808], ["Hf", 0.47, 0.8207, 0.4964], ["O", 0.8347, 0.3876, 0.8624], ["O", 0.288, 0.2664, 0.4018], ["O", 0.3978, 0.5014, 0.9531], ["O", 0.014, 0.8553, 0.1583], ["O", 0.9811, 0.0902, 0.6867], ["O", 0.5655, 0.6732, 0.5481], ["O", 0.0222, 0.2641, 0.3875], ["Hf", 0.6562, 0.2589, 0.4681], ["O", 0.0245, 0.2452, 0.9074], ["Hf", 0.4815, 0.3235, 0.7291], ["O", 0.8477, 0.3393, 0.0902], ["Hf", 0.6509, 0.7706, 0.1954], ["O", 0.0856, 0.3622, 0.1573], ["Nb", 0.2048, 0.9265, 0.6069], ["O", 0.7816, 0.8743, 0.0567], ["O", 0.2517, 0.7304, 0.2486], ["O", 0.06, 0.9927, 0.9417], ["Hf", 0.9211, 0.8431, 0.3346], ["Nb", 0.1705, 0.4583, 0.7071], ["Nb", 0.9085, 0.7479, 0.0465], ["Hf", 0.9698, 0.433, 0.4739], ["O", 0.1096, 0.5072, 0.3648], ["O", 0.0461, 0.7544, 0.4229], ["Hf", 0.6404, 0.0669, 0.6896], ["O", 0.9504, 0.0054, 0.3971], ["O", 0.5182, 0.1885, 0.5975], ["Hf", 0.375, 0.8325, 0.1604], ["Hf", 0.5654, 0.596, 0.9483], ["Hf", 0.3326, 0.0973, 0.3976], ["O", 0.1844, 0.4119, 0.8965], ["O", 0.5851, 0.91, 0.6055], ["O", 0.2937, 0.9242, 0.0201], ["Hf", 0.6782, 0.7682, 0.6944], ["O", 0.3429, 0.4429, 0.6757], ["O", 0.6323, 0.603, 0.2876], ["O", 0.3762, 0.9773, 0.5225], ["O", 0.7269, 0.9293, 0.7914], ["O", 0.5584, 0.9363, 0.1256], ["Nb", 0.3321, 0.3489, 0.9819], ["Hf", 0.6671, 0.9854, 0.966], ["O", 0.4916, 0.2798, 0.9395], ["O", 0.7326, 0.9063, 0.3069], ["O", 0.0818, 0.3482, 0.615], ["O", 0.0779, 0.8314, 0.6688], ["O", 0.9512, 0.7548, 0.8847], ["O", 0.7723, 0.6224, 0.7673], ["Hf", 0.1453, 0.0175, 0.1095], ["O", 0.2644, 0.9829, 0.755], ["Hf", 0.9426, 0.1366, 0.5123], ["Hf", 0.5359, 0.5206, 0.426], ["O", 0.1271, 0.5892, 0.6014], ["O", 0.9392, 0.5705, 0.067], ["O", 0.8692, 0.4327, 0.314], ["O", 0.2497, 0.1586, 0.0331], ["O", 0.8356, 0.7032, 0.2377], ["O", 0.5943, 0.373, 0.3438], ["O", 0.8294, 0.3146, 0.5484], ["O", 0.7967, 0.1185, 0.9071], ["O", 0.6439, 0.4454, 0.0603], ["Hf", 0.1981, 0.6633, 0.4121], ["Hf", 0.6869, 0.295, 0.9613], ["Hf", 0.2398, 0.3938, 0.2958], ["O", 0.5222, 0.0401, 0.8581], ["O", 0.2747, 0.9993, 0.254], ["O", 0.4894, 0.7076, 0.0924], ["O", 0.5939, 0.4611, 0.8121], ["O", 0.348, 0.3633, 0.1526], ["O", 0.7541, 0.0996, 0.5474], ["O", 0.6635, 0.2498, 0.7661], ["Hf", 0.756, 0.4462, 0.7049], ["Hf", 0.342, 0.0707, 0.892], ["O", 0.3259, 0.2317, 0.8028], ["Hf", 0.9583, 0.6838, 0.6919], ["O", 0.2916, 0.7701, 0.5393], ["Nb", 0.9443, 0.2682, 0.2222], ["O", 0.8399, 0.7831, 0.5964], ["O", 0.5553, 0.7329, 0.8356], ["O", 0.9981, 0.1215, 0.1621], ["O", 0.8784, 0.5416, 0.5831], ["O", 0.7249, 0.6607, 0.0468]]}, "run_times": ["r²SCAN and HSE06 on the channel's crystal in our DFT code (8 atoms): 8 s on 16 vCPUs (Intel Xeon).", "melt, quench and vibrations of the glass with PET-MAD, 6 runs (93 atoms): 2,270 to 2,633 s each on 4 vCPUs (AMD EPYC).", "r²SCAN relaxation of the glass in our DFT code, 6 runs (93 atoms): 191 to 855 s each on 16 vCPUs (AMD EPYC, Intel Xeon).", "levels of the glass in our DFT code, once with HSE06 and twice with dielectric-dependent PBE0, 6 runs (93 atoms): 351 to 581 s each on 16 vCPUs (AMD EPYC).", "melt and quench of the insulator on the channel with PET-MAD, 10 runs (273 atoms): 1,448 to 2,198 s each on 16 vCPUs (AMD EPYC).", "r²SCAN relaxation of the stack in our DFT code, 10 runs (369 atoms): 221 to 509 s each on 16 vCPUs (AMD EPYC, Intel Xeon)."]}